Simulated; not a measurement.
{"property": "core-level binding energies and their shifts (XPS)", "surface": "bare cubic TaN(100), distorted", "species": "NH3 (ammonia), adsorbed whole. Its N is bonded to 1 Ta of the surface.", "series": ["Core levels after adsorption of the hydrides of C, N, O and F on bare cubic TaN(100), distorted, changing the element", "Core levels after adsorption of the hydrides of group 15 on bare cubic TaN(100), distorted, changing the element", "Core levels after adsorption of ammonia and the methylamines on bare cubic TaN(100), distorted, changing the number of methyl groups", "Core levels after adsorption of ammonia and the primary amines, RNH2, on bare cubic TaN(100), distorted, changing the group R", "Core levels after adsorption of NHx on bare cubic TaN(100), distorted, changing the number of H", "Core levels after adsorption of NH3 on the bare (100) faces of cubic nitrides and carbides, changing the compound"], "slab": "The slab was cut from the bulk crystal, with 3 atomic layers. The lowest is held at the bulk's places. The best arrangements from annealing with the learned potential PET-MAD-S were at most 0.01 eV lower in DFT. Here its cell has 48 Ta, 49 N and 3 H in all, on 1.54 nm², which makes 0.65 of the added species per nm². Real cubic TaN has vacancies. This perfect, thin slab distorts, which lifts one top N in four and lowers the energy by about 0.17 eV for each top Ta. That pattern is this cell's, not a measured one, and an adsorbate can change it. The clean face is metastable, as a rearranged form of a slab of 64 atoms lies about 0.9 eV lower in r²SCAN+rVV10.", "definition": "A binding energy is the energy that takes one electron out of that atom's core shell, with the other electrons relaxed and the nuclei held, as in the main line of an X-ray photoelectron spectrum (XPS). It counts from the Fermi level. For a shift from a gas, the clean face's work function is added. A shift is this line less the other, so that a positive one is a higher binding energy. Its initial-state part is the change in the depth of the shell's Kohn–Sham level without a hole, and its final-state part is the rest, which is negative where the hole is better screened. Satellites, multiplets and vibrations are left out.", "method": "Plane-wave PAW DFT in VASP 6.6.1, in r²SCAN, RPBE and PBEsol, all on that one structure, with a cutoff of 450 eV, real-space projectors, Gaussian smearing of 0.15 eV, a Γ-centred 3×3 mesh, and the Coulomb kernel cut off across the vacuum. The PAW files are Ta_pv, N_GW and H. Each energy is the difference of two self-consistent total energies, with and without the hole (ΔSCF). The hole is spherical and has no spin, and the rest of the core is frozen. The runs have no spin. The electron goes to the Fermi level. Our own classical correction, for a charge and its mirror image with the calculated dipole, takes out the repulsion of the hole's periodic images. Charges are Bader's, from critic2, and count the hole's own. They're only a rough guide to a shift, since a hole makes its atom's basin swell, and the border between two atoms of one element moves easily. So a species' gain of Bader electrons overstates what the hole draws from the slab, most of all where its atom is bonded to the surface. A bond here is a distance within about 0.4 Å of the sum of two covalent radii.", "scale": "The calculation gives only differences, so each functional is made to match one measured line of each element, which no shift depends on: N 1s at 405.52 eV in NH3 gas (as given by Jana and Herbert, 2023); Ta 4f7/2 at 21.6 eV from the Fermi level in tantalum (as given by the X-Ray Data Booklet).", "known_errors": "Our lab check was on faces of metals, clean and with atoms or small molecules. r²SCAN missed 19 measured shifts of the substrate's own top atoms by 0.07 eV on average, or 20% of their mean size (RPBE by 0.06 eV and PBEsol by 0.06 eV), and by 0.1 at most, and had the right sign in 15 of the 15 of 0.2 eV or more. It missed 34 binding energies by 0.20 eV on average, or 0.05% (RPBE by 0.26 eV and PBEsol by 0.27 eV), and by 0.7 at most. In a change of those from one species or surface to another it missed by 0.29 eV, or 23% of the changes' mean size. That met our own marks. It had no case like this one, with such a species on this sort of substrate, so these values' errors may be larger. The scale of Ta is set in a metallic crystal, and carries over to other materials less well. On such scales r²SCAN's binding energies of gases were off from measurements by -0.1 to +0.1 eV for Sn, -1.2 to -0.3 eV for Ti, -1.1 to -0.3 eV for Cr, +0.3 to +0.4 eV for Fe and +0.2 to +0.9 eV for Co (at most 0.3%), and no other element was tested. A distance between such a line and another element's has that error too, and shifts between like compounds should be surer. On the molecules by which we chose the PAW files, r²SCAN's shifts differed on average from those of all-electron PySCF, whose whole core relaxes, by 0.04 eV for N (1%; 8 molecules; 0.02 eV in the final-state part alone) and 0.19 eV for Ta (6%; 3 molecules; 0.07 eV in the final-state part alone). In tests on Al, Cu or Ru, a line moved by 0.02 eV on average and 0.07 at most with the holes twice as far apart, at the same coverage (6 holes, in PBEsol); by 0.01 eV on average and 0.02 at most with a finer k-mesh (6 holes, in PBEsol); by 0.04 eV on average and 0.14 at most with a cutoff of 600 eV and exact projectors (6 holes, in r²SCAN). At the top of a tall species the holes' distance moved one by 0.11 eV. No thicker slab of a metal was tested. No shift of a surface species from a free molecule was checked against measurements, and such a one also has the error of the face's vacuum level. The lines are for this coverage, and include the field of the species in the other cells. In three PBEsol tests outside metals, a quarter of the coverage moved a line by 0.14 to 0.37 eV, or 14 to 27% of the species' change to the vacuum level. A line also depends on its structure: bonds 0.02 Å shorter moved one molecule's Hf 4f by 0.22 eV.", "substrate": {"about": "Its own lines are of a hole in a supercell of 128 atoms of the bulk crystal, at the slab's calculated lattice. The scales' crystals have lattices of their own, so even a pure metal's line can differ a little from the one that sets its scale.", "doubt": "Ta's levels in the clean slab's middle lie 0.8 eV higher than the bulk's, from the Fermi level in r²SCAN. So the slab is probably too thin, or too distorted, and its lines and shifts may be off by as much.", "binding_energy_eV": {"Ta 4f7/2": {"r²SCAN": 24.02, "RPBE": 23.92, "PBEsol": 23.89}, "N 1s": {"r²SCAN": 398.42, "RPBE": 398.45, "PBEsol": 398.64}}, "clean_face's_work_function_eV": {"r²SCAN": 3.28, "RPBE": 3.18, "PBEsol": 3.49}, "work_function_with_the_species_in_r²SCAN_eV": 2.84}, "lines": [{"line": "N 1s", "atom": "N1", "which_is": "N in NH3, bonded to 3 H, and to Ta of the surface", "atoms_like_it_with_itself": 1, "bond_lengths_ang": {"H": [1.02, 1.02, 1.02], "surface Ta": [2.27]}, "height_over_the_clean_face's_outermost_heavy_atom_ang": 1.6, "binding_energy_eV": {"r²SCAN": 401.12, "RPBE": 400.99, "PBEsol": 400.96}, "shifts": [{"from": "the substrate's own line", "eV": {"r²SCAN": 2.7, "RPBE": 2.54, "PBEsol": 2.33}, "initial-state_part_in_r²SCAN_eV": 0.75, "final-state_part_in_r²SCAN_eV": 1.95}, {"from": "free NH3's N bonded to 3 H", "eV": {"r²SCAN": -1.12, "RPBE": -1.35, "PBEsol": -1.07}, "initial-state_part_in_r²SCAN_eV": 2.32, "final-state_part_in_r²SCAN_eV": -3.44}], "in_r²SCAN": {"bader_charge_without_and_with_the_hole_e": [-1.26, -1.5], "species'_gain_of_bader_electrons_with_the_hole": 0.74, "correction_for_the_hole's_images_already_included_eV": 0.0}}, {"line": "Ta 4f7/2", "atom": "Ta2", "which_is": "surface Ta bonded to 5 N, and to N of the species", "atoms_like_it_with_itself": 1, "bond_lengths_ang": {"N": [2.21, 2.23, 2.23, 2.27, 2.27], "species N": [2.27]}, "height_over_the_clean_face's_outermost_heavy_atom_ang": -0.6, "binding_energy_eV": {"r²SCAN": 23.89, "RPBE": 23.75, "PBEsol": 23.72}, "shifts": [{"from": "the substrate's own line", "eV": {"r²SCAN": -0.13, "RPBE": -0.17, "PBEsol": -0.17}, "initial-state_part_in_r²SCAN_eV": -0.26, "final-state_part_in_r²SCAN_eV": 0.13}], "in_r²SCAN": {"bader_charge_without_and_with_the_hole_e": [1.87, 1.37], "correction_for_the_hole's_images_already_included_eV": 0.0}}], "agreement_of_the_functionals": {"shifts_whose_sign_they_agree_on": 3, "shifts_whose_sign_they_disagree_on": 0, "their_mean_span": "0.23 eV, or 18% of the shifts' mean size"}, "clean_face's_top_atoms'_binding_energies_in_r²SCAN_eV": ["N bonded to 5 Ta, 0.0 Å deep: 397.65", "Ta bonded to 5 N, 0.7 Å deep: 23.85", "N bonded to 5 Ta, 0.6 Å deep: 397.33"], "structure": {"about": "In Å, with z along the outward normal. The atoms with lines are numbered, and the rest of the species and the slab's nearest atoms follow.", "cell_ang": [[12.409, 0.0, 0.0], [0.0, 12.409, 0.0], [0.0, 0.0, 17.0]], "atoms": ["N1 0.00 0.00 0.00", "Ta2 0.18 -0.09 -2.26", "H -0.81 -0.53 0.30", "H 0.82 -0.43 0.42", "H -0.10 0.95 0.35", "N 1.66 -1.63 -1.70", "N 0.11 -0.26 -4.48", "N 1.71 1.51 -1.99", "N -1.48 -1.63 -2.17", "N -1.42 1.51 -2.16", "Ta 1.51 1.48 -4.32", "Ta 3.10 -0.18 -2.29", "Ta -1.22 1.46 -4.36", "Ta 1.76 -1.61 -4.28", "Ta 0.24 -3.11 -2.31", "Ta -1.63 -1.60 -4.37", "Ta 0.24 3.14 -2.31", "Ta -3.12 0.01 -2.32"]}, "run_times": ["the ground state of a slab in VASP, in PBEsol and then RPBE and then r²SCAN (100 atoms): 1,630 s on 16 vCPUs (Intel Xeon).", "a core hole of a slab in VASP, in PBEsol and then RPBE and then r²SCAN, 2 runs (100 atoms): 2,217 to 2,689 s each on 16 vCPUs (AMD EPYC, Intel Xeon)."]}